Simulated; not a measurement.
{"formula": "BaEuAg2S2F2", "space_group": "P4mm", "property": "relaxed structure and formation energy", "method": {"name": "r²SCAN", "program": "dft", "known_error": "On compounds other than oxides and halides in our tests, it missed measured formation enthalpies by 0.06 eV per atom and volumes by 1.6% on average. Its competing phases and elements may have used any of our builds. Put on one zero, their energies agreed within 0.13 meV per atom in nine of ten, but about one magnetic run in fifty ended in another state."}, "notes": ["A learned potential took the relaxation's first steps, and DFT finished it. No distortion of lower symmetry was looked for, except any that an order of spins or orbitals brings, so the crystal may be unstable against one.", "The hull is built from a list of measured and predicted phases of these elements, in the same method. Most of those were relaxed by a learned potential and then loosely by DFT, which in a few left the potential's cell as it was.", "In our tests the cohesive energies of 22 transition metals missed by 0.4 eV per atom on average, and a compound carries its elements' errors in proportion.", "A label such as S1 counts that element's sites, in the structure's order.", "Our list of phases has no other structure of this formula, so none was compared.", "r²SCAN can make the volume of a compound of divalent Eu 5% too small.", "r²SCAN can choose the wrong magnetic order in a metal."], "caution": "Some of these results are doubtful; see the notes after them.", "structure": {"cell": {"a": 4.129, "c": 9.26}, "sites": [["Ag", "2c", 0.5, 0, 0], ["Ba", "1a", 0, 0, 0.347], ["Eu", "1b", 0.5, 0.5, 0.6735], ["S", "1a", 0, 0, 0.8143], ["S", "1b", 0.5, 0.5, 0.1889], ["F", "2c", 0.5, 0, 0.5241]], "relaxed_in": "r²SCAN", "before_relaxation": {"source": "a calculated one from the Open Quantum Materials Database", "space_group": "P4mm", "cell": {"a": 4.104, "c": 9.015}, "sites": [["Ag", "2c", 0.5, 0, 0], ["Ba", "1a", 0, 0, 0.3505], ["Eu", "1b", 0.5, 0.5, 0.6725], ["S", "1a", 0, 0, 0.8179], ["S", "1b", 0.5, 0.5, 0.1975], ["F", "2c", 0.5, 0, 0.5369]]}}, "values": {"formation_energy_eV_per_atom": -2.235, "energy_above_hull_meV_per_atom": 38, "cohesive_energy_eV_per_atom": 4.44, "band_gap_eV": 0.0, "states_at_fermi_level_per_eV_per_atom": 0.24, "unenhanced_sommerfeld_coefficient_mJ_per_K2_per_mol_of_atoms": 0.57, "density_g_per_cm3": 6.39, "volume_Å3_per_atom": 19.73, "magnetic_order": "ferromagnetic", "kind_of_order_is_decided_in_this_method": false, "net_moment_μB_per_formula_unit": 6.97, "dimensions_of_bonding": 3, "is_polar": true, "nearest_neighbours_Å": {"Eu–F": 2.48, "Ba–F": 2.64, "Ag–S": 2.69}, "neighbours": {"Ag": "4 S (2 at 2.69 and 2 at 2.71 Å) and 4 Ag at 2.92 Å [AgS₄ tetrahedron, angles 99 to 114°]", "Ba": "4 F at 2.64 Å and 4 S at 3.27 Å", "Eu": "4 F at 2.48 Å and 4 S at 3.20 Å", "S1": "4 Ag at 2.69 Å and 4 Eu at 3.20 Å", "S2": "4 Ag at 2.71 Å and 4 Ba at 3.27 Å", "F": "2 Eu at 2.48 Å and 2 Ba at 2.64 Å"}, "shortest_distances_of_other_pairs_Å": {"Ag–Eu": 3.66, "Ag–Ba": 3.82}, "lowest_mixture_of_other_formulas": [{"formula": "Ba2EuAg5S6", "space_group": "C2/m", "share_of_atoms": 0.309, "formation_energy_eV_per_atom": -1.17, "structure_is_by_analogy": true}, {"formula": "BaAgSF", "space_group": "P4/nmm", "share_of_atoms": 0.294, "formation_energy_eV_per_atom": -2.274, "structure_is_from": "the Materials Project"}, {"formula": "Eu5F12", "space_group": "I4/m", "share_of_atoms": 0.25, "formation_energy_eV_per_atom": -4.224, "structure_is_from": "our own calculations"}, {"formula": "BaEu4S6", "space_group": "Cmcm", "share_of_atoms": 0.081, "formation_energy_eV_per_atom": -2.312, "structure_is_by_analogy": true}, {"formula": "Ag", "share_of_atoms": 0.066}], "energy_above_that_mixture_meV_per_atom": 38}, "notes_on_the_results": {"notes": ["The states at the Fermi level are averaged over about 0.1 eV. Its bands overlap so little that this average may be what gives it most of them, so they and the Sommerfeld coefficient are only rough.", "Another state ties with parallel spins, which are shown by convention.", "Through its 4 S, Ag shares edges with 4 Ag, 2 Ba and 2 Eu, and corners with 4 Ag (Ag–S–Ag 99 to 100°), 4 Ba and 4 Eu. Through its 4 S and 4 F, Ba shares faces with 4 Ba, edges with 4 Ag and 4 Eu, and corners with 8 Ag and 4 Ba. Through its 4 S and 4 F, Eu shares faces with 4 Eu, edges with 4 Ag and 4 Ba, and corners with 8 Ag and 4 Eu.", "The formation energy is relative to fcc Ag, bcc Ba, distorted bcc Eu (antiferromagnetic in r²SCAN), orthorhombic S₈ and F₂ molecules.", "The magnetic order is undecided, since the lowest states are too close to rank with confidence.", "It has no gap, as the valence and conduction bands overlap, by at least 0.19 eV. r²SCAN puts europium's filled 4f states too high, which often closes a gap, and then makes its magnetic order unreliable. In that functional the crystal's electrons nearly fill whole bands, so the real one may well be a semiconductor."]}, "run_times": {"relaxation_and_ground_state": ["The learned potential PET-OMat, first guess at the structure, which DFT may not use (8 atoms): 8 s on 4 vCPUs (AMD EPYC).", "r²SCAN single point, 14 runs (spin-polarised): from 15 s (8 atoms, 72 k-points, light settings) to 69 s (8 atoms, 576 k-points) on 4 vCPUs (Intel Xeon), summing to 7.2 min.", "r²SCAN single point, 3 runs (16 atoms, spin-polarised): from 9 s (108 k-points, light settings) to 15 s (288 k-points) on 16 vCPUs (AMD EPYC), summing to 35 s.", "r²SCAN relaxation (8 atoms, 256 k-points, spin-polarised, 6 steps): 12 s on 16 vCPUs (AMD EPYC).", "r²SCAN single point with band energies, 2 runs (8 atoms, 576 k-points, spin-polarised): 25 s (bands at 458 k-points) and 46 s (bands at 144 k-points) on 16 vCPUs.", "r²SCAN single point with band energies (8 atoms, 576 k-points, bands at 6 k-points, spin-polarised): 57 s on 4 vCPUs (Intel Xeon).", "Together these used 65 vCPU-minutes."]}}